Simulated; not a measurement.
{"formula": "HfZrCTe", "space_group": "P6_3mc", "property": "plasma frequency and Fermi velocity", "method": {"name": "r²SCAN", "program": "The DFT code and BoltzTraP2 26.3.1", "known_error": "In our tests on 28 metals, its plasma frequencies missed the measured ones by 13% in the median and were mostly too high, most of all in the magnets Fe and FeSn, at 1.7 and 2.6 times the measured."}, "notes": ["BoltzTraP2 interpolated the bands from 1944 irreducible k-points. The sums over the Fermi surface are at 300 K, without spin–orbit coupling. The plasma frequency is Drude's, unscreened. All electrons are taken to have one mean free path λ, which isn't calculated. Correlations that make electrons heavier are left out."], "structure": {"cell": {"a": 3.541, "c": 13.19}, "sites": [["Hf", "2b", "1/3", "2/3", 0], ["Zr", "2b", "1/3", "2/3", 0.324], ["C", "2a", 0, 0, 0.4159], ["Te", "2b", "1/3", "2/3", 0.6605]], "relaxed_in": "r²SCAN", "starting_structure": "a calculated one from the Open Quantum Materials Database"}, "values": {"plasma_frequency_eV": 3.39, "rms_fermi_velocity_1e5_m_per_s": 6.5, "resistivity_times_mean_free_path_1e-16_ohm_m2": 28.5, "lowest_plasma_frequency_eV": 3.03, "highest_plasma_frequency_eV": 3.56, "resistivity_times_mean_free_path_along_best_axis_1e-16_ohm_m2": 25.2, "resistivity_times_mean_free_path_along_worst_axis_1e-16_ohm_m2": 38.4}, "ground_state": {"method": "r²SCAN", "program": "dft", "energy_above_hull_meV_per_atom": 64, "magnetic_order": "none"}, "notes_on_the_results": {"notes": ["The plasma frequency is 3.56 eV in the ab plane and 3.03 along c, with a root mean square of 3.39. On their own k-mesh, these sums have 0.19 states per eV and atom at the Fermi level.", "The resistivity times λ is 25.2 × 10⁻¹⁶ Ω m² in the ab plane and 38.4 along c, with a harmonic mean of 28.5."]}, "run_times": {"this_property": ["r²SCAN single point with band energies, 2 runs (8 atoms, 363 k-points): 17 s (bands at 63 k-points) and 24 s (bands at 120 k-points) on 4 vCPUs (AMD EPYC).", "r²SCAN single point with band energies, 7 runs (8 atoms, 363 k-points): from 14 s (bands at 280 k-points) to 46 s (bands at 1,944 k-points) on 16 vCPUs (AMD EPYC), summing to 2.7 min.", "BoltzTraP2, band interpolation and Boltzmann transport, 5 runs (8 atoms): from 9 s (7 bands, 120 irreducible k-points) to 49 s (9 bands, 1,944 irreducible k-points) on 4 vCPUs (AMD EPYC), summing to 92 s.", "Together these used 52 vCPU-minutes."]}}